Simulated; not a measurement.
{"formula": "Ge(SeO3)2", "space_group": "Pa-3", "property": "dielectric response", "method": {"name": "r²SCAN perturbation theory, at 0 K", "program": "dft", "known_error": "In our tests against measurements, in r²SCAN, electronic permittivities of main-group and closed-shell compounds were typically 4% too high (65 crystals), and static ones under 20 were 4% off (85, mostly measured at room temperature)."}, "notes": ["The indices and the reflectance, at normal incidence, hold well below the gap and above the vibrations, and the polarisability is by Clausius and Mossotti's relation.", "Tensors have x along a and y in the plane of a and b, and a Born tensor is that of the atom at its site's listed position, with a row for each direction of the field.", "The listed frequencies are harmonic, at Γ and transverse, with each degenerate set given once. Stability away from Γ wasn't calculated.", "The remaining notes are on the crystal's structure and ground state.", "The gap in r²SCAN is typically 20 to 30% too narrow, by our tests."], "caution": "The crystal's structure or ground state is in some doubt; see the notes after the results.", "values": {"static_permittivity": 7.74, "electronic_permittivity": 3.51, "ionic_permittivity": 4.22, "refractive_index": 1.87, "principal_refractive_indices": [1.874, 1.874, 1.874], "birefringence": 0.0, "reflectance_below_the_gap": 0.092, "electronic_polarisability_Å3_per_formula_unit": 12.9, "static_permittivity_tensor": [[7.74, 0, 0], [0, 7.74, 0], [0, 0, 7.74]], "electronic_permittivity_tensor": [[3.51, 0, 0], [0, 3.51, 0], [0, 0, 3.51]], "born_charges_e": [{"site": "Ge", "mean": 4.62, "tensor": [[4.62, -0.91, 0.61], [0.61, 4.62, -0.91], [-0.91, 0.61, 4.62]]}, {"site": "Se", "mean": 2.97, "tensor": [[2.97, -0.6, -0.61], [-0.61, 2.97, -0.6], [-0.6, -0.61, 2.97]]}, {"site": "O", "mean": -1.76, "tensor": [[-1.49, -0.56, 0.49], [-0.85, -2.17, 0.91], [0.61, 0.61, -1.62]]}], "infrared_active_frequencies_cm-1": [106, 153, 181, 221, 238, 290, 300, 324, 503, 522, 577, 721, 735, 856], "permittivity_that_each_adds": [0.0, 0.18, 0.02, 0.07, 0.11, 1.12, 0.93, 0.22, 0.02, 0.19, 0.6, 0.63, 0.13, 0.0], "other_optical_frequencies_cm-1": [68, 100, 105, 118, 127, 148, 157, 198, 219, 247, 253, 269, 291, 306, 309, 334, 450, 451, 463, 505, 566, 599, 603, 669, 672, 724, 820, 848, 856, 873], "highest_polar_longitudinal_frequency_cm-1": 857}, "structure": {"cell": {"a": 7.799}, "sites": [["Ge", "4a", 0, 0, 0], ["Se", "8c", 0.3297, 0.3297, 0.3297], ["O", "24d", 0.0279, 0.7384, 0.4699]], "relaxed_in": "r²SCAN", "starting_structure": "a calculated one from the Materials Project"}, "ground_state": {"method": "r²SCAN", "program": "dft", "energy_above_hull_meV_per_atom": 5, "magnetic_order": "none"}, "notes_on_the_results": {"notes": ["Of the 4.22 that the ions add to the mean permittivity, 1.12 comes from the vibration at 290 cm⁻¹ (kinetic energy 76% O and 22% Ge), 0.93 from that at 300 cm⁻¹ (56% O, 27% Ge and 16% Se) and 0.63 from that at 721 cm⁻¹ (88% O and 12% Se). The lowest vibration that adds 0.1 or more is at 153 cm⁻¹ (73% Se and 18% O), and adds 0.18. The polar vibrations' mean frequency, weighted by what each adds and taken over inverse squares, is 319 cm⁻¹.", "The lowest optical vibration's kinetic energy is 74% O and 26% Se, and the highest one's 95% O.", "The structure's symmetry forbids piezoelectricity.", "The remaining notes are on the crystal's structure and ground state.", "The crystal lies 5 meV per atom above another structure of this formula, one from the Materials Project in space group P2_1/c."]}, "run_times": {"this_property": ["r²SCAN DFPT Γ-point phonons, permittivity and Born charges with their ground state (36 atoms, 3×3×3 k-mesh, further k-points of its own for the field's response): 76 s on 16 vCPUs (AMD EPYC)."]}}